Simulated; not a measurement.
{"formula": "MgInTiS4", "space_group": "Imma", "property": "band gap and magnetic moments under pressure", "method": {"name": "r²SCAN, from cells of slightly less and more volume with the shape and atoms relaxed, at 0 K", "program": "dft", "known_error": "In our tests of r²SCAN on nine mostly stiff crystals without moments, the gap's dE/d ln V was on average 1.0 eV from the measured one and its dE/dP 7 meV per GPa, though a soft crystal's error per GPa can be many times that, and those tests say nothing of a magnet's slopes."}, "notes": ["The remaining notes are on the crystal's structure and ground state.", "r²SCAN can choose the wrong magnetic order, or give one to a crystal that really has none."], "caution": "Some of these results are doubtful; see the notes after them.", "structure": {"cell": {"a": 7.332, "b": 7.536, "c": 10.797}, "sites": [["Mg", "4e", 0, 0.25, 0.6259], ["In", "4a", 0, 0, 0], ["Ti", "4c", 0.25, 0.25, 0.25], ["S", "8h", 0, 0.0204, 0.2463], ["S", "8i", 0.2427, 0.25, 0.0171]], "relaxed_in": "r²SCAN", "starting_structure": "a calculated one from the Materials Project"}, "values": {"gap_slope_with_pressure_meV_per_GPa": -16.0, "gap_slope_with_log_volume_eV": 1.22, "least_direct_gap_slope_with_log_volume_eV": 0.09, "log_moment_slope_with_log_volume": 0.51, "hydrostatic_bulk_modulus_GPa": 76.3}, "ground_state": {"method": "r²SCAN", "program": "dft", "energy_above_hull_meV_per_atom": 55, "band_gap_eV": 0.23, "magnetic_order": "antiferromagnetic"}, "notes_on_the_results": {"notes": ["With 1% less and more volume (steps of 0.01 in ln V), and the shape and atoms relaxed, in the same magnetic order, the pressure changes by +0.78 and −0.75 GPa, which is a bulk modulus of 76.3 GPa. Each 1% of volume changes a by 0.39%, b by 0.31% and c by 0.30%.", "The r²SCAN gap changes by −12 meV when squeezed and by +12 meV when stretched, so dE/d ln V is 1.22 eV and dE/dP is −16.0 meV per GPa.", "The least direct gap changes by −1 meV when squeezed and by +1 meV when stretched, so its dE/d ln V is 0.09 eV and its dE/dP is −1.2 meV per GPa.", "The integral of the spin density's size, which is 0.15 μB per atom, changes by −0.52% when squeezed and by +0.50% when stretched, so d ln m/d ln V is 0.51.", "A slope of under 1 eV in the volume is within the method's error, so even its sign is unsure.", "The remaining notes are on the crystal's structure and ground state.", "Calculated moments can open a gap as narrow as this crystal's in one that is really a metal, as r²SCAN's do in TaSe₂, though a real gap may also be wider."]}, "run_times": {"this_property": ["r²SCAN relaxation in a fixed cell, 6 runs (14 atoms, 5×5×5 k-mesh, spin-polarised): from 14 s (1 step) to 38 s (3 steps) on 16 vCPUs (AMD EPYC), summing to 2.5 min.", "r²SCAN single point with band energies, 3 runs (14 atoms, 5×5×5 k-mesh, bands at 115 k-points, spin-polarised): 18 to 26 s each on 16 vCPUs (AMD EPYC), summing to 67 s.", "Together these used 59 vCPU-minutes."]}}